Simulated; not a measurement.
{"series": "Scattering at the faces of W (bcc), with about 4 O atoms on each nm², laid at random and annealed", "what_changes": "the face", "about": "These values are gathered from the members' own records, and the series may have further members that aren't given here. A pair of members is compared in the methods that have both. The methods disagree on it if two put it in opposite orders, each by more than any stated margin, and it's otherwise too close to tell if one is within that margin. Signs are counted likewise. A percentage is null where the mean size is within the margin. Agreement between methods doesn't show that they're right.", "quantities": [{"quantity": "drift_lost", "methods_and_checks": ["Plane-wave PAW DFT in the DFT code gave the probabilities with which the face reflects each Bloch state at the Fermi level of a half-infinite crystal into each other one. Boltzmann's equation then gave what that costs a current along the face, with the crystal's own band velocities and one mean free path for all states. Nothing is fitted. Structures were relaxed in r²SCAN (with rVV10 under a sheet), in cells about 1 nm wide, but for steps and ordered layers. A learned potential first relaxed any defects and roughness, and annealed or melted any cover that was laid at random, which may have ordered. All methods share those structures. Faces and their endings were chosen by their geometry, and not by their energies. drift_lost is 0 for a face that keeps every electron's velocity along it, and 1 for a diffuse one, and it passes 1 where electrons are turned back. One minus it is the specularity that gives a thick film the same resistivity under Fuchs' boundary condition on this crystal's own Fermi surface. That isn't the one that the free-electron formula would fit, nor the share that keeps its wavevector. The added resistivity times the thickness is for one such face on a film that is much thicker than the mean free path, and doesn't depend on that path. Both are means over the current's directions in the face, unless one is named. A point defect's cross-section is the rise in drift_lost over the flat bare face's, times the area for each defect. The atoms are frozen. Left out are roughness on scales beyond the cell, any conduction by surface states or by a covering layer itself, collisions while an electron lingers at the face, and a thin film's own quantised bands. This method missed its lab check. The main method differed from 14 measured rises in resistivity of thin single-crystal films, of 6 elemental metals, by a factor of 1.8 on average (all too low), with a guessed roughness or cover and the other face diffuse. In the one magnet it was over fourfold too low. It differed from 12 measured effects of covering or roughening a face by a factor of 2.0 on average, and on differences between one metal's covers did hardly better than predicting none. Nearly all of those measurements are from one laboratory. No compound has a firm check. Earlier calculations of scattering at faces missed too. For adsorbates in eight small cells, a cutoff of 570 eV, a thicker slab and a denser self-consistent mesh each moved drift_lost by at most 1.5%, four times the summed k-points by at most 3% (but one bare face's by 7%), and a deeper and finer relaxation by at most 6%. Cells 1.5 times as wide moved it by at most 3% for four rough faces and by +13% for an oxidised one, and raised four lone adsorbates' cross-sections by 0 to 23%. A smearing of 0.2 eV can itself change a face's reflections. Quantum wave packets, in tight-binding models fitted to DFT, were run on wide unrelaxed films 4 to 10 nm thick, with a lifetime of 15 fs. Their rise over the bulk's resistivity was the following multiple of this model's for the same finite film: 1.07 to 1.4 for rough Cu(111) and Cu(100), 1.4 to 1.6 for rough Rh(111), 1.6 to 2.4 for rough Mo(100), 0.8 to 0.9 for flat Cu(111), 1.2 to 1.3 for flat Rh(111), and 1.6 to 1.9 for flat Mo(100). On flat Cu(100) they gave a rise of 2 to 4%, where this model gives under 0.5%."], "members": [{"member": "W(110)", "r²SCAN": 0.563, "PBEsol": 0.592, "LAK": 0.548, "PBEsol+SOC": 0.613}, {"member": "W(100)", "note": "In this cell the flat bare face is reconstructed, with its outermost atoms 0.27 Å rms off the crystal's period. It may differ in another cell or when warm.", "r²SCAN": 0.765, "PBEsol": 0.766, "LAK": 0.8, "PBEsol+SOC": 0.722}], "agreement": {"margin": 0.02, "all methods": {"on_each_member's_sign": {"agree": 2, "disagree": 0}, "on_each_pair's_order": {"agree": 1, "disagree": 0}}, "PBEsol against r²SCAN": {"on_each_member's_sign": {"agree": 2, "disagree": 0}, "on_each_pair's_order": {"agree": 1, "disagree": 0}, "mean_difference": 0.015, "mean_absolute_difference_as_percent_of_the_mean_size": 2.3, "mean_absolute_difference_in_changes_between_members_as_percent_of_their_mean_size": 13.9}, "LAK against r²SCAN": {"on_each_member's_sign": {"agree": 2, "disagree": 0}, "on_each_pair's_order": {"agree": 1, "disagree": 0}, "mean_difference": 0.01, "mean_absolute_difference_as_percent_of_the_mean_size": 3.8, "mean_absolute_difference_in_changes_between_members_as_percent_of_their_mean_size": 24.8}, "PBEsol+SOC against r²SCAN": {"on_each_member's_sign": {"agree": 2, "disagree": 0}, "on_each_pair's_order": {"agree": 1, "disagree": 0}, "mean_difference": 0.0035, "mean_absolute_difference_as_percent_of_the_mean_size": 7.0, "mean_absolute_difference_in_changes_between_members_as_percent_of_their_mean_size": 46.0}}}, {"quantity": "one face's added resistivity times the film's thickness, in µΩ cm nm", "methods_and_checks": ["Plane-wave PAW DFT in the DFT code gave the probabilities with which the face reflects each Bloch state at the Fermi level of a half-infinite crystal into each other one. Boltzmann's equation then gave what that costs a current along the face, with the crystal's own band velocities and one mean free path for all states. Nothing is fitted. Structures were relaxed in r²SCAN (with rVV10 under a sheet), in cells about 1 nm wide, but for steps and ordered layers. A learned potential first relaxed any defects and roughness, and annealed or melted any cover that was laid at random, which may have ordered. All methods share those structures. Faces and their endings were chosen by their geometry, and not by their energies. drift_lost is 0 for a face that keeps every electron's velocity along it, and 1 for a diffuse one, and it passes 1 where electrons are turned back. One minus it is the specularity that gives a thick film the same resistivity under Fuchs' boundary condition on this crystal's own Fermi surface. That isn't the one that the free-electron formula would fit, nor the share that keeps its wavevector. The added resistivity times the thickness is for one such face on a film that is much thicker than the mean free path, and doesn't depend on that path. Both are means over the current's directions in the face, unless one is named. A point defect's cross-section is the rise in drift_lost over the flat bare face's, times the area for each defect. The atoms are frozen. Left out are roughness on scales beyond the cell, any conduction by surface states or by a covering layer itself, collisions while an electron lingers at the face, and a thin film's own quantised bands. This method missed its lab check. The main method differed from 14 measured rises in resistivity of thin single-crystal films, of 6 elemental metals, by a factor of 1.8 on average (all too low), with a guessed roughness or cover and the other face diffuse. In the one magnet it was over fourfold too low. It differed from 12 measured effects of covering or roughening a face by a factor of 2.0 on average, and on differences between one metal's covers did hardly better than predicting none. Nearly all of those measurements are from one laboratory. No compound has a firm check. Earlier calculations of scattering at faces missed too. For adsorbates in eight small cells, a cutoff of 570 eV, a thicker slab and a denser self-consistent mesh each moved drift_lost by at most 1.5%, four times the summed k-points by at most 3% (but one bare face's by 7%), and a deeper and finer relaxation by at most 6%. Cells 1.5 times as wide moved it by at most 3% for four rough faces and by +13% for an oxidised one, and raised four lone adsorbates' cross-sections by 0 to 23%. A smearing of 0.2 eV can itself change a face's reflections. Quantum wave packets, in tight-binding models fitted to DFT, were run on wide unrelaxed films 4 to 10 nm thick, with a lifetime of 15 fs. Their rise over the bulk's resistivity was the following multiple of this model's for the same finite film: 1.07 to 1.4 for rough Cu(111) and Cu(100), 1.4 to 1.6 for rough Rh(111), 1.6 to 2.4 for rough Mo(100), 0.8 to 0.9 for flat Cu(111), 1.2 to 1.3 for flat Rh(111), and 1.6 to 1.9 for flat Mo(100). On flat Cu(100) they gave a rise of 2 to 4%, where this model gives under 0.5%."], "members": [{"member": "W(110)", "r²SCAN": 8.18, "PBEsol": 7.95, "LAK": 8.95, "PBEsol+SOC": 9.67}, {"member": "W(100)", "note": "In this cell the flat bare face is reconstructed, with its outermost atoms 0.27 Å rms off the crystal's period. It may differ in another cell or when warm.", "r²SCAN": 14.88, "PBEsol": 13.26, "LAK": 18.34, "PBEsol+SOC": 14.59}], "agreement": {"margin": 0.3, "all methods": {"on_each_member's_sign": {"agree": 2, "disagree": 0}, "on_each_pair's_order": {"agree": 1, "disagree": 0}}, "PBEsol against r²SCAN": {"on_each_member's_sign": {"agree": 2, "disagree": 0}, "on_each_pair's_order": {"agree": 1, "disagree": 0}, "mean_difference": -0.925, "mean_absolute_difference_as_percent_of_the_mean_size": 8.0, "mean_absolute_difference_in_changes_between_members_as_percent_of_their_mean_size": 20.7}, "LAK against r²SCAN": {"on_each_member's_sign": {"agree": 2, "disagree": 0}, "on_each_pair's_order": {"agree": 1, "disagree": 0}, "mean_difference": 2.11, "mean_absolute_difference_as_percent_of_the_mean_size": 18.3, "mean_absolute_difference_in_changes_between_members_as_percent_of_their_mean_size": 40.1}, "PBEsol+SOC against r²SCAN": {"on_each_member's_sign": {"agree": 2, "disagree": 0}, "on_each_pair's_order": {"agree": 1, "disagree": 0}, "mean_difference": 0.6, "mean_absolute_difference_as_percent_of_the_mean_size": 7.7, "mean_absolute_difference_in_changes_between_members_as_percent_of_their_mean_size": 26.6}}}]}